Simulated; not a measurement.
{"series": "In adatoms at a close-packed step of metals' bcc (110) faces", "what_changes": "the substrate's metal", "about": "These values are gathered from the members' own records, and the series may have further members that aren't given here. A pair of members is compared in the methods that have both. The methods disagree on it if two put it in opposite orders, each by more than any stated margin, and it's otherwise too close to tell if one is within that margin. Signs are counted likewise. A percentage is null where the mean size is within the margin. Agreement between methods doesn't show that they're right.", "quantities": [{"quantity": "barrier for hopping along the step's foot, in eV", "methods_and_checks": ["Plane-wave PAW in the DFT code. Sites and paths were searched on a learned potential that was corrected to each member's first method, and were converged in every semilocal one, while any hybrid's values are single points. The steps lie only four to six rows apart, and wider terraces weren't tried. That, the slab's thinness and its k-mesh can each move a small value by a large part of itself. A barrier for hopping is the highest saddle on the lowest route that was found from the adatom's lowest site to a copy of it, less that site's energy. Against 5 measured barriers along steps, r²SCAN+rVV10's median error is 35% (0.27 eV), and against 10 measured Ehrlich–Schwoebel barriers it is 0.15 eV (120% of their mean size), with 0.68 eV the worst. PBEsol's are 39% and 136%, and RPBE's 30% and 98%. Always guessing the median measured value would err by 18% and 0.05 eV (44%), so both miss our marks. It was noticed afterwards that one measured descent probably counts from a trap at the step's brink. Counted so, r²SCAN+rVV10's median error falls to 0.10 eV (85%), which still misses. Real steps have kinks, at which descent can be easier."], "members": [{"member": "V(110)", "note": "Its own record lists a doubt.", "PBEsol": 0.169, "RPBE": 0.131}, {"member": "Fe(110)", "RPBE": 0.098, "r²SCAN+rVV10": 0.127}, {"member": "Nb(110)", "note": "Its own record lists a doubt.", "PBEsol": 0.271, "r²SCAN+rVV10": 0.282, "RPBE": 0.213}, {"member": "Mo(110)", "note": "Its own record lists a doubt.", "r²SCAN+rVV10": 0.304, "PBEsol": 0.291, "RPBE": 0.228}, {"member": "Ta(110)", "note": "Its own record lists a doubt.", "PBEsol": 0.244, "r²SCAN+rVV10": 0.256, "RPBE": 0.18}, {"member": "W(110)", "note": "Its own record lists a doubt.", "r²SCAN+rVV10": 0.288, "PBEsol": 0.277, "RPBE": 0.205}]}, {"quantity": "Ehrlich–Schwoebel barrier, by a hop, in eV", "methods_and_checks": ["Plane-wave PAW in the DFT code. Sites and paths were searched on a learned potential that was corrected to each member's first method, and were converged in every semilocal one, while any hybrid's values are single points. The steps lie only four to six rows apart, and wider terraces weren't tried. That, the slab's thinness and its k-mesh can each move a small value by a large part of itself. An Ehrlich–Schwoebel barrier is the descent's saddle less that of the terrace's hop. Against 5 measured barriers along steps, r²SCAN+rVV10's median error is 35% (0.27 eV), and against 10 measured Ehrlich–Schwoebel barriers it is 0.15 eV (120% of their mean size), with 0.68 eV the worst. PBEsol's are 39% and 136%, and RPBE's 30% and 98%. Always guessing the median measured value would err by 18% and 0.05 eV (44%), so both miss our marks. It was noticed afterwards that one measured descent probably counts from a trap at the step's brink. Counted so, r²SCAN+rVV10's median error falls to 0.10 eV (85%), which still misses. Real steps have kinks, at which descent can be easier."], "members": [{"member": "V(110)", "note": "Its own record lists a doubt.", "PBEsol": 0.609, "r²SCAN+rVV10": 0.801, "RPBE": 0.591}, {"member": "Fe(110)", "RPBE": 0.518, "r²SCAN+rVV10": 0.708}, {"member": "Nb(110)", "note": "Its own record lists a doubt.", "PBEsol": 0.437, "r²SCAN+rVV10": 0.508, "RPBE": 0.378}, {"member": "Mo(110)", "note": "Its own record lists a doubt.", "r²SCAN+rVV10": 0.464, "PBEsol": 0.452, "RPBE": 0.355}, {"member": "Ta(110)", "note": "Its own record lists a doubt.", "PBEsol": 0.394, "r²SCAN+rVV10": 0.423, "RPBE": 0.341}, {"member": "W(110)", "note": "Its own record lists a doubt.", "r²SCAN+rVV10": 0.285, "PBEsol": 0.303, "RPBE": 0.217}], "agreement": {"margin": 0.02, "RPBE against r²SCAN+rVV10": {"on_each_member's_sign": {"agree": 6, "disagree": 0}, "on_each_pair's_order": {"agree": 14, "disagree": 0, "too_close_to_tell": 1}, "mean_difference": -0.132, "mean_absolute_difference_as_percent_of_the_mean_size": 24.7, "mean_absolute_difference_in_changes_between_members_as_percent_of_their_mean_size": 30.3}, "PBEsol against r²SCAN+rVV10": {"on_each_member's_sign": {"agree": 5, "disagree": 0}, "on_each_pair's_order": {"agree": 9, "disagree": 0, "too_close_to_tell": 1}, "mean_difference": -0.0572, "mean_absolute_difference_as_percent_of_the_mean_size": 13.0, "mean_absolute_difference_in_changes_between_members_as_percent_of_their_mean_size": 42.9}}}, {"quantity": "Ehrlich–Schwoebel barrier, by exchange, in eV", "methods_and_checks": ["Plane-wave PAW in the DFT code. Sites and paths were searched on a learned potential that was corrected to each member's first method, and were converged in every semilocal one, while any hybrid's values are single points. The steps lie only four to six rows apart, and wider terraces weren't tried. That, the slab's thinness and its k-mesh can each move a small value by a large part of itself. An Ehrlich–Schwoebel barrier is the descent's saddle less that of the terrace's hop. Against 5 measured barriers along steps, r²SCAN+rVV10's median error is 35% (0.27 eV), and against 10 measured Ehrlich–Schwoebel barriers it is 0.15 eV (120% of their mean size), with 0.68 eV the worst. PBEsol's are 39% and 136%, and RPBE's 30% and 98%. Always guessing the median measured value would err by 18% and 0.05 eV (44%), so both miss our marks. It was noticed afterwards that one measured descent probably counts from a trap at the step's brink. Counted so, r²SCAN+rVV10's median error falls to 0.10 eV (85%), which still misses. Real steps have kinks, at which descent can be easier."], "members": [{"member": "V(110)", "note": "Its own record lists a doubt.", "PBEsol": 0.344, "r²SCAN+rVV10": 0.425, "RPBE": 0.463}, {"member": "Fe(110)", "RPBE": 0.458, "r²SCAN+rVV10": 0.45}, {"member": "Nb(110)", "note": "Its own record lists a doubt.", "PBEsol": 0.493, "r²SCAN+rVV10": 0.383, "RPBE": 0.596}, {"member": "Mo(110)", "note": "Its own record lists a doubt.", "r²SCAN+rVV10": 1.005, "PBEsol": 0.984, "RPBE": 1.037}, {"member": "Ta(110)", "note": "Its own record lists a doubt.", "PBEsol": 0.603, "r²SCAN+rVV10": 0.488, "RPBE": 0.679}], "agreement": {"margin": 0.02, "RPBE against r²SCAN+rVV10": {"on_each_member's_sign": {"agree": 5, "disagree": 0}, "on_each_pair's_order": {"agree": 7, "disagree": 2, "too_close_to_tell": 1}, "mean_difference": 0.0964, "mean_absolute_difference_as_percent_of_the_mean_size": 17.5, "mean_absolute_difference_in_changes_between_members_as_percent_of_their_mean_size": 43.5}, "PBEsol against r²SCAN+rVV10": {"on_each_member's_sign": {"agree": 4, "disagree": 0}, "on_each_pair's_order": {"agree": 5, "disagree": 1}, "mean_difference": 0.0308, "mean_absolute_difference_as_percent_of_the_mean_size": 14.2, "mean_absolute_difference_in_changes_between_members_as_percent_of_their_mean_size": 37.3}}}, {"quantity": "energy at the step's foot, from the terrace, in eV", "methods_and_checks": ["Plane-wave PAW in the DFT code. Sites and paths were searched on a learned potential that was corrected to each member's first method, and were converged in every semilocal one, while any hybrid's values are single points. The steps lie only four to six rows apart, and wider terraces weren't tried. That, the slab's thinness and its k-mesh can each move a small value by a large part of itself. It is negative where the step's foot binds the adatom more strongly than the terrace does. It wasn't checked against measurements."], "members": [{"member": "V(110)", "note": "Its own record lists a doubt.", "PBEsol": -0.728, "RPBE": -0.47}, {"member": "Fe(110)", "RPBE": -0.323, "r²SCAN+rVV10": -0.393}, {"member": "Nb(110)", "note": "Its own record lists a doubt.", "PBEsol": -0.896, "r²SCAN+rVV10": -0.93, "RPBE": -0.705}, {"member": "Mo(110)", "note": "Its own record lists a doubt.", "r²SCAN+rVV10": -0.776, "PBEsol": -0.757, "RPBE": -0.588}, {"member": "Ta(110)", "note": "Its own record lists a doubt.", "PBEsol": -0.77, "r²SCAN+rVV10": -0.815, "RPBE": -0.585}, {"member": "W(110)", "note": "Its own record lists a doubt.", "r²SCAN+rVV10": -0.74, "PBEsol": -0.714, "RPBE": -0.545}]}, {"quantity": "adsorption energy at the step's foot, in eV", "methods_and_checks": ["Plane-wave PAW in the DFT code. Sites and paths were searched on a learned potential that was corrected to each member's first method, and were converged in every semilocal one, while any hybrid's values are single points. The steps lie only four to six rows apart, and wider terraces weren't tried. That, the slab's thinness and its k-mesh can each move a small value by a large part of itself. An adsorption energy is from the clean slab and the free atom, and is negative where the atom binds. Against 26 measured adsorption energies of metal atoms, nearly all on metals, r²SCAN+rVV10's median error is 26% (0.53 eV; always guessing the measured median gives 15%), and it binds too strongly in 21. That misses our mark of 10%."], "members": [{"member": "V(110)", "note": "Its own record lists a doubt.", "PBEsol": -3.867, "r²SCAN+rVV10": -3.561, "RPBE": -2.951}, {"member": "Fe(110)", "RPBE": -2.936, "r²SCAN+rVV10": -3.763}, {"member": "Nb(110)", "note": "Its own record lists a doubt.", "PBEsol": -3.859, "r²SCAN+rVV10": -3.909, "RPBE": -2.982}, {"member": "Mo(110)", "note": "Its own record lists a doubt.", "r²SCAN+rVV10": -4.091, "PBEsol": -4.071, "RPBE": -3.13}, {"member": "Ta(110)", "note": "Its own record lists a doubt.", "PBEsol": -3.85, "r²SCAN+rVV10": -3.942, "RPBE": -2.973}, {"member": "W(110)", "note": "Its own record lists a doubt.", "r²SCAN+rVV10": -4.06, "PBEsol": -4.039, "RPBE": -3.09}], "agreement": {"margin": 0.02, "all methods": {"on_each_member's_sign": {"agree": 6, "disagree": 0}, "on_each_pair's_order": {"agree": 11, "disagree": 0, "too_close_to_tell": 4}}, "RPBE against r²SCAN+rVV10": {"on_each_member's_sign": {"agree": 6, "disagree": 0}, "on_each_pair's_order": {"agree": 13, "disagree": 0, "too_close_to_tell": 2}, "mean_difference": 0.877, "mean_absolute_difference_as_percent_of_the_mean_size": 22.6, "mean_absolute_difference_in_changes_between_members_as_percent_of_their_mean_size": 63.2}, "PBEsol against r²SCAN+rVV10": {"on_each_member's_sign": {"agree": 5, "disagree": 0}, "on_each_pair's_order": {"agree": 7, "disagree": 0, "too_close_to_tell": 3}, "mean_difference": -0.0246, "mean_absolute_difference_as_percent_of_the_mean_size": 2.5, "mean_absolute_difference_in_changes_between_members_as_percent_of_their_mean_size": 68.2}}}]}